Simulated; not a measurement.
{"formula": "Ti7Sn3O20", "space_group": "Cmmm", "property": "Raman spectrum", "method": {"name": "harmonic modes at Γ, from force constants, Born charges and Raman tensors by perturbation theory in r²SCAN, with Placzek's formula for a powder's areas at 532 nm and 300 K, off resonance", "program": "The DFT code, with our own scripts for the modes, their symmetries and their areas", "known_error": "In our tests on 40 insulators, half of 110 measured Raman lines were met within 1.4%, and nine in ten within 7%; none of those crystals had an imaginary mode at Γ."}, "notes": ["Strongest means of largest area. Widths aren't calculated, and a narrow line may stand taller.", "A mode whose frequency is imaginary or zero has no Raman strength.", "Only a few kinds of bond are examined in naming a mode's motion, so it may also stretch others.", "A negative frequency is an imaginary one.", "Wavevectors q are in the reciprocal axes of the conventional cell.", "The values leave out spin–orbit coupling.", "The remaining notes are on the crystal's structure and ground state.", "The gap in r²SCAN is typically 20 to 30% too narrow, by our tests."], "caution": "Some of these results are doubtful; see the notes after them.", "values": {"lines_allowed_by_symmetry": 42, "strongest_line_cm-1": null, "strongest_line_percent_of_area": null, "strongest_line_efficiency_1e-9_per_cm_per_sr": null, "total_efficiency_1e-9_per_cm_per_sr": null, "lines": [{"frequency_cm-1": -42, "symmetry": "B2g", "area_percent_of_strongest": null, "kinetic_energy_and_motion": "Ti 99%"}, {"frequency_cm-1": -41, "symmetry": "B3g", "area_percent_of_strongest": null, "kinetic_energy_and_motion": "Ti 100%"}, {"frequency_cm-1": 85, "symmetry": "B2g", "area_percent_of_strongest": null, "kinetic_energy_and_motion": "Sn 49%, Ti 37%"}, {"frequency_cm-1": 94, "symmetry": "B3g", "area_percent_of_strongest": null, "kinetic_energy_and_motion": "Sn 70%"}, {"frequency_cm-1": 140, "symmetry": "B1g", "area_percent_of_strongest": null, "kinetic_energy_and_motion": "O 100%"}, {"frequency_cm-1": 177, "symmetry": "B1g", "area_percent_of_strongest": null, "kinetic_energy_and_motion": "O 100%"}, {"frequency_cm-1": 187, "symmetry": "Ag", "area_percent_of_strongest": null, "kinetic_energy_and_motion": "Sn 69%, O 20%"}, {"frequency_cm-1": 223, "symmetry": "B3g", "area_percent_of_strongest": null, "kinetic_energy_and_motion": "O 89%"}, {"frequency_cm-1": 232, "symmetry": "B2g", "area_percent_of_strongest": null, "kinetic_energy_and_motion": "Ti 64%, O 27%; stretches Ti–O"}, {"frequency_cm-1": 252, "symmetry": "B2g", "area_percent_of_strongest": null, "kinetic_energy_and_motion": "O 67%, Sn 22%"}, {"frequency_cm-1": 257, "symmetry": "B1g", "area_percent_of_strongest": null, "kinetic_energy_and_motion": "O 100%"}, {"frequency_cm-1": 260, "symmetry": "B3g", "area_percent_of_strongest": null, "kinetic_energy_and_motion": "Ti 89%"}, {"frequency_cm-1": 268, "symmetry": "Ag", "area_percent_of_strongest": null, "kinetic_energy_and_motion": "Ti 72%, O 15%"}, {"frequency_cm-1": 297, "symmetry": "B3g", "area_percent_of_strongest": null, "kinetic_energy_and_motion": "O 98%"}, {"frequency_cm-1": 299, "symmetry": "B2g", "area_percent_of_strongest": null, "kinetic_energy_and_motion": "O 98%"}, {"frequency_cm-1": 329, "symmetry": "B3g", "area_percent_of_strongest": null, "kinetic_energy_and_motion": "Ti 78%"}, {"frequency_cm-1": 337, "symmetry": "B1g", "area_percent_of_strongest": null, "kinetic_energy_and_motion": "O 100%"}, {"frequency_cm-1": 340, "symmetry": "B2g", "area_percent_of_strongest": null, "kinetic_energy_and_motion": "Ti 73%"}, {"frequency_cm-1": 376, "symmetry": "Ag", "area_percent_of_strongest": null, "kinetic_energy_and_motion": "Ti 71%, O 22%"}, {"frequency_cm-1": 377, "symmetry": "B2g", "area_percent_of_strongest": null, "kinetic_energy_and_motion": "O 96%; stretches Ti–O"}, {"frequency_cm-1": 396, "symmetry": "B3g", "area_percent_of_strongest": null, "kinetic_energy_and_motion": "O 91%; stretches Ti–O"}, {"frequency_cm-1": 396, "symmetry": "B2g", "area_percent_of_strongest": null, "kinetic_energy_and_motion": "O 91%; stretches Ti–O"}, {"frequency_cm-1": 407, "symmetry": "B1g", "area_percent_of_strongest": null, "kinetic_energy_and_motion": "O 100%"}, {"frequency_cm-1": 410, "symmetry": "Ag", "area_percent_of_strongest": null, "kinetic_energy_and_motion": "Ti 81%, O 19%; stretches Ti–O"}, {"frequency_cm-1": 424, "symmetry": "B1g", "area_percent_of_strongest": null, "kinetic_energy_and_motion": "O 100%"}, {"frequency_cm-1": 438, "symmetry": "B2g", "area_percent_of_strongest": null, "kinetic_energy_and_motion": "O 100%; stretches Ti–O"}, {"frequency_cm-1": 446, "symmetry": "B3g", "area_percent_of_strongest": null, "kinetic_energy_and_motion": "O 100%; stretches Ti–O"}, {"frequency_cm-1": 465, "symmetry": "B3g", "area_percent_of_strongest": null, "kinetic_energy_and_motion": "O 100%; stretches Ti–O and Sn–O"}, {"frequency_cm-1": 468, "symmetry": "B2g", "area_percent_of_strongest": null, "kinetic_energy_and_motion": "O 99%; stretches Sn–O"}, {"frequency_cm-1": 484, "symmetry": "B3g", "area_percent_of_strongest": null, "kinetic_energy_and_motion": "O 96%; stretches Ti–O"}, {"frequency_cm-1": 499, "symmetry": "Ag", "area_percent_of_strongest": null, "kinetic_energy_and_motion": "O 93%; stretches Ti–O"}, {"frequency_cm-1": 517, "symmetry": "B3g", "area_percent_of_strongest": null, "kinetic_energy_and_motion": "O 95%; stretches Sn–O"}, {"frequency_cm-1": 545, "symmetry": "Ag", "area_percent_of_strongest": null, "kinetic_energy_and_motion": "O 95%; stretches Ti–O"}, {"frequency_cm-1": 574, "symmetry": "B2g", "area_percent_of_strongest": null, "kinetic_energy_and_motion": "O 94%; stretches Sn–O and Ti–O"}, {"frequency_cm-1": 576, "symmetry": "Ag", "area_percent_of_strongest": null, "kinetic_energy_and_motion": "O 96%; stretches Ti–O"}, {"frequency_cm-1": 587, "symmetry": "Ag", "area_percent_of_strongest": null, "kinetic_energy_and_motion": "O 99%; stretches Ti–O and Sn–O"}, {"frequency_cm-1": 596, "symmetry": "Ag", "area_percent_of_strongest": null, "kinetic_energy_and_motion": "O 94%; stretches Sn–O"}, {"frequency_cm-1": 698, "symmetry": "Ag", "area_percent_of_strongest": null, "kinetic_energy_and_motion": "O 80%, Ti 16%; stretches Ti–O"}, {"frequency_cm-1": 711, "symmetry": "Ag", "area_percent_of_strongest": null, "kinetic_energy_and_motion": "O 99%; stretches Ti–O and Sn–O"}, {"frequency_cm-1": 733, "symmetry": "Ag", "area_percent_of_strongest": null, "kinetic_energy_and_motion": "O 69%, Ti 29%; stretches Ti–O"}, {"frequency_cm-1": 773, "symmetry": "Ag", "area_percent_of_strongest": null, "kinetic_energy_and_motion": "O 99%; stretches Ti–O"}, {"frequency_cm-1": 794, "symmetry": "Ag", "area_percent_of_strongest": null, "kinetic_energy_and_motion": "O 100%; stretches Ti–O"}], "optical_modes_by_where_symmetry_allows_them": {"Raman": "14Ag + 6B1g + 11B2g + 11B3g", "infrared": "15B1u + 13B2u + 13B3u", "neither Raman nor infrared": "4Au"}, "mean_electronic_permittivity": 5.93}, "structure": {"cell": {"a": 6.573, "b": 6.572, "c": 15.153}, "sites": [["Ti", "2a", 0, 0, 0], ["Ti", "4k", 0, 0, 0.4005], ["Ti", "4l", 0, 0.5, 0.0971], ["Ti", "4l", 0, 0.5, 0.2982], ["Sn", "2c", 0.5, 0, 0.5], ["Sn", "4k", 0, 0, 0.2], ["O", "4g", 0.3055, 0, 0], ["O", "4j", 0, 0.1879, 0.5], ["O", "8n", 0, 0.1994, 0.0951], ["O", "8n", 0, 0.2005, 0.3036], ["O", "8o", 0.2998, 0, 0.3956], ["O", "8o", 0.312, 0, 0.1984]], "relaxed_in": "r²SCAN", "starting_structure": "a calculated one from the Materials Project"}, "ground_state": {"method": "r²SCAN", "program": "dft", "energy_above_hull_meV_per_atom": 37, "magnetic_order": "none"}, "notes_on_the_results": {"notes": ["By the unsettled areas, the line of largest area above 50 cm⁻¹, at 587 cm⁻¹ and of symmetry Ag, has an efficiency of 524 × 10⁻⁹ per cm and steradian, and 32% of the area of all the lines above 50 cm⁻¹. Together, they have 1661 × 10⁻⁹ per cm and steradian.", "No strongest line or area counts as a value, since the structure is unstable as calculated.", "In the vibration at 587 cm⁻¹, with the largest move of an atom taken as 0.1 Å, the first-order changes of length include −0.04 to +0.09 Å for Ti–O (1.95 to 2.01 Å long, and changing most at 1.97) and −0.09 to +0.07 Å for Sn–O (2.05 to 2.06 Å long).", "For the three strongest lines by the unsettled areas, the sites with at least 15% of the kinetic energy are: O5 (50%) in the Ag line at 587 cm⁻¹; O6 (58%), O5 (22%) and O1 (19%) in the B2g line at 438 cm⁻¹; O2 (38%), O4 (36%) and O3 (26%) in the B3g line at 446 cm⁻¹. An element's sites are numbered in the structure's order.", "With a least direct gap of only 2.11 eV in r²SCAN, the Raman strengths are rough, and in our test a gap of 1.2 eV gave ZnO the wrong strongest line. They grow fast as a gap narrows, so any error in the gap shows in them, and a laser of 2.33 eV that is near the real gap, or above it, gives other strengths, by resonance.", "An imaginary frequency means that in r²SCAN the crystal would distort along that vibration. Moving the atoms along the vibration at 78i cm⁻¹ would lower the space group to Amm2.", "An imaginary mode, B2u at 78i cm⁻¹, isn't Raman-active, and so isn't among the lines.", "Its harmonic spectrum, by frozen waves, has a mode of 81i cm⁻¹ at q = (1, 0, 1/2), so the crystal may distort at 0 K, and all of this is for the undistorted structure."]}, "run_times": {"this_property": ["r²SCAN DFPT Γ-point phonons, permittivity and Born charges with their ground state (30 atoms, 50 k-points, further k-points of its own for the field's response): 12 min on 4 vCPUs (Intel Xeon 6975P-C).", "r²SCAN DFPT Raman tensors and χ⁽²⁾ with their ground state (30 atoms, 50 k-points, further k-points of its own for the field's response): 4.7 min on 16 vCPUs (AMD EPYC).", "Together these used 2.0 vCPU-hours."]}}